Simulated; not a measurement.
{"title": "On fluorinated wurtzite ZnO(10-10), with 11.9 F per nm², one Zn atom takes 2 CF₃COO in exchange for the surface's halide", "sort": "ligand exchange", "process": "A model of a step in thermal atomic layer etching. Materials and reagents are varied systematically, so this pair needn't be a known or workable etch.", "surface": "fluorinated wurtzite ZnO(10-10), with 11.9 F per nm². The reacting atom is one of the top Zn atoms, chosen for its bonds to F. It starts with 4 F and 1 O as neighbours, of which no F is terminal.", "notation": "Each energy is that of its equation's right side less the left, so it's negative where energy is released. What isn't in square brackets is a gas.", "series": [{"series": "On fluorides and fluorinated surfaces, a metal atom takes 2 CF₃COO in exchange for the surface's halide", "what_changes": "the surface", "here": "fluorinated wurtzite ZnO(10-10), with 11.9 F per nm²"}, {"series": "On fluorinated wurtzite ZnO(10-10), with 11.9 F per nm², one Zn atom takes 2 of an anionic ligand in exchange for the surface's halide", "what_changes": "the ligand", "here": "CF₃COO"}, {"series": "On fluorinated wurtzite ZnO(10-10), with 11.9 F per nm², one Zn atom takes one CF₃COO after another", "what_changes": "their number", "here": 2}, {"series": "On fluorides and fluorinated surfaces, a metal atom takes as many CF₃COO as its valence", "what_changes": "the surface", "here": "fluorinated wurtzite ZnO(10-10), with 11.9 F per nm²"}], "method": {"slab": "The slab was cut from the bulk crystal, with 4 bilayers, of which the lowest 2 are held. Some of the top layer's O were each exchanged for two F, at places that were sought with the learned potential PET-MAD and ranked in r²SCAN+rVV10. That layer is an oxyfluoride, with about a quarter of the F below the surface. Its back has the same ending, which is held too. For this record DFT relaxed all but the 72 held atoms of the slab's 144 (Zn₆₄O₄₈F₃₂), in a periodic cell of 12.23 by 12.23 Å at 116° (1.34 nm²) that is 32.5 Å high.", "dft": "Plane-wave PAW DFT in our DFT code, with a cutoff of 570 eV (around which the plane waves fade out), the Γ point alone, Gaussian smearing of 0.02 eV and a dipole correction. Each gas is one molecule in a box, at the same cutoff. Structures were converged on r²SCAN+rVV10's own forces, to 0.03 eV/Å unless a doubt says otherwise, by our optimiser, in which a learned potential only chooses the next point. Each energy is then a single point with a search for lower electronic states, magnetic ones included. The values in HSE06-D3(BJ), rev-vdW-DF2, RPBE and ωB97M-V are such single points on r²SCAN+rVV10's structures, and not those methods' own minima or saddles. RPBE has no dispersion term, so can put a state that dispersion binds, as it does a large adsorbed molecule, far too high.", "search": "Each changed surface was searched with the potential PET-MAD-S 1.6, learned from r²SCAN without spin, with D3(BJ) added, in 144 to 624 relaxations from random starts, short hot dynamics, ligands placed anew and hops of anions. Only forms in which every ligand is whole and bonded to the reacting atom, and no other metal atom has moved by over 1.6 Å, were counted. Those counts include a deeper search, from new starts and with more moves of anions, for the surface with 2 CF₃COO on its Zn atom and 2 F fewer and the surface without its Zn atom and 2 F. The vacancy was also searched without the limit on moves, which gained 0.1 eV at most. More starts were then made from these states' forms and their relatives' (with other ligands, or more or fewer, on this slab or a like one), and most were first relaxed and ranked with a second learned potential. Such a start led DFT to the given form of [the surface with 1 CF₃COO on its Zn atom and 1 F fewer]. This record's counts and times leave out that ranking, and the starts that weren't kept. Molecules' shapes and spins were searched with the learned potential OrbMol-v2. DFT relaxed the lowest one or few of each, and its own lowest is given. A lower form may exist."}, "known_errors": ["This sort missed our check against the temperatures at which chlorosilanes and TiCl₄ begin to etch fluoride powders, which tests only an order. Over 17 cases, the energy of an atom's whole removal from one flat face in r²SCAN+rVV10 put 28 of 38 like pairs (74%) in the measured order, where the mark was 75% and chance gives 50%. Those cases rest on seven slabs, and no other ligand or sort of surface was tested.", "A search with twice the effort and another seed led DFT to a form of one of the changed surfaces over 0.1 eV lower in 11 of 46 repeated cases (by up to 1.33 eV). Those repeats were made without any deeper search. On halides, slabs with 1.5 to 2.1 times the atoms changed 12 cases' energies by 0.076 eV on average (2.1% of their mean size), and by at most 0.22. VASP, on the same structures and where it found the same total moments, changed 26 cases' energies by 0.035 eV on average (1.3% of their mean size), and by at most 0.18. A finer k-mesh changed 24 cases' energies by 0.007 eV on average (0.2% of their mean size), and by at most 0.08.", "With two or more ligands on the atom, one search alone can miss a far lower form. ", "Molecules and crystals passed our check of the changes between like cases, against measured or tabulated enthalpies, which include the vibrations that these energies lack. r²SCAN+rVV10's mean errors, with their shares of the enthalpies' mean size, were 0.17 eV (5%) for 19 sublimations of halides, 0.10 eV (9%) for 13 gaseous dimers and adducts, 0.31 eV (33%) for 9 gas reactions that each exchange two to four F for Cl (half of it from InF₃ alone) and 0.33 eV (35%) for 4 reactions that form gaseous acetylacetonates. In the first two groups its values mostly lie above the enthalpies. On r²SCAN+rVV10's structures the four shares were 4, 8, 50 and 52% in HSE06-D3(BJ); 11, 10, 39 and 46% in rev-vdW-DF2; 43, 42, 41 and 53% in RPBE; 4, 5, 35 and 24% in ωB97M-V.", "Energies are electronic ones, extrapolated to no smearing, with no zero-point, thermal or entropy terms and no spin–orbit coupling. They hold for this slab and coverage, and the slab's size wasn't varied for this case.", "These are differences between minima. No barrier was calculated, nor any decomposition of the ligands, and each gas is the one written molecule, though some would condense or form larger ones."], "values": [{"quantity": "energy to take up the last ligand from its acid", "definition": "[the surface with 1 CF₃COO on its Zn atom and 1 F fewer] + CF₃COOH → [the surface with 2 CF₃COO on its Zn atom and 2 F fewer] + HF", "eV": {"r²SCAN+rVV10": -0.65, "HSE06-D3(BJ)": -0.56, "rev-vdW-DF2": -0.58, "RPBE": 0.05, "ωB97M-V": -0.7}, "agreement": "The 4 methods with dispersion agree on the sign, and span 0.14 eV, or 22% of r²SCAN+rVV10's value. RPBE, without dispersion, has the opposite sign to r²SCAN+rVV10."}, {"quantity": "energy for the atom to leave with its ligands", "definition": "[the surface with 2 CF₃COO on its Zn atom and 2 F fewer] → [the surface without its Zn atom and 2 F] + Zn(CF₃COO)₂", "eV": {"r²SCAN+rVV10": 3.63, "HSE06-D3(BJ)": 3.18, "rev-vdW-DF2": 2.75, "RPBE": 0.66, "ωB97M-V": 3.54}, "agreement": "The 4 methods with dispersion agree on the sign, and span 0.88 eV, or 24% of r²SCAN+rVV10's value. RPBE, without dispersion, has the same sign as r²SCAN+rVV10."}, {"quantity": "energy for the atom to leave as its plain halide", "definition": "[the starting surface] → [the surface without its Zn atom and 2 F] + ZnF₂", "eV": {"r²SCAN+rVV10": 2.76, "HSE06-D3(BJ)": 2.6, "rev-vdW-DF2": 2.21, "RPBE": 1.41, "ωB97M-V": 2.68}, "agreement": "The 4 methods with dispersion agree on the sign, and span 0.55 eV, or 20% of r²SCAN+rVV10's value. RPBE, without dispersion, has the same sign as r²SCAN+rVV10."}, {"quantity": "energy of the whole removal from this site", "definition": "[the starting surface] + 2 CF₃COOH → [the surface without its Zn atom and 2 F] + Zn(CF₃COO)₂ + 2 HF", "eV": {"r²SCAN+rVV10": 2.28, "HSE06-D3(BJ)": 2.11, "rev-vdW-DF2": 1.91, "RPBE": 1.26, "ωB97M-V": 2.2}, "agreement": "The 4 methods with dispersion agree on the sign, and span 0.37 eV, or 16% of r²SCAN+rVV10's value. RPBE, without dispersion, has the same sign as r²SCAN+rVV10."}], "notes": ["With 1 CF₃COO, 1 of the surface's own O has changed site. That state's energy includes this, on which the methods can differ much.", "With 1 CF₃COO, the Zn atom has moved 4.9 Å from its site, and is already partly removed.", "With 2 CF₃COO, 1 of the surface's own O has changed site. That state's energy includes this, on which the methods can differ much.", "With 2 CF₃COO, the Zn atom has moved 4.3 Å from its site, and is already partly removed.", "Around the vacancy, 1 of the surface's own O has changed site. That state's energy includes this, on which the methods can differ much."], "states": {"about": "All of these are r²SCAN+rVV10's, unless a key names another method. An atom's number is its place in the cell, and a bonded neighbour is any atom within about 1.3 times the sum of the covalent radii. A slab's gap and edges are those of the whole thin slab at its k-points, surface states and underside included, so they aren't the material's own. Where a molecule has no bound empty level, its LUMO is a state of its box. The dipole is the whole cell's, and is positive where its positive end is on top. Numbers differ from state to state. Positions are those of the reacting atom, its ligands and their bonded neighbours, or of the atoms around a vacancy, with the vacuum along +z.", "each": [{"state": "the starting surface", "formula": "Zn₆₄O₄₈F₃₂", "bonded_neighbours_Å": {"Zn131": "F139 1.92, F144 1.94, F122 2.08, F107 2.23, O117 2.01"}, "bonds_that_tie_it_to_the_surface_Å": {"Zn131": [1.92, 1.94, 2.01, 2.08, 2.23]}, "bader_charges_e": {"Zn131": 1.46}, "gap_eV": {"r²SCAN+rVV10": 1.79, "HSE06-D3(BJ)": 3.08}, "band_edges_from_the_vacuum_eV": {"r²SCAN+rVV10": {"highest_filled": -7.93, "lowest_empty": -6.14}, "HSE06-D3(BJ)": {"highest_filled": -8.88, "lowest_empty": -5.8}}, "dipole_e_Å": -0.04, "positions_Å": "F107 -1.09 4.79 15.83; O117 0.61 7.13 16.27; F122 1.87 4.48 16.88; Zn131 0.19 5.58 17.47; F139 -0.90 4.21 18.26; F144 0.99 6.71 18.82"}, {"state": "the surface with 1 CF₃COO on its Zn atom and 1 F fewer", "formula": "Zn₆₄C₂O₅₀F₃₄", "other_starts_relaxed_by_dft_lie_higher_by_eV": [0.36, 0.36, 0.42, 0.52], "bonded_neighbours_Å": {"Zn131": "O150 1.94, O125 2.00, F137 1.98, F142 2.00, F138 2.16"}, "bonds_that_tie_it_to_the_surface_Å": {"Zn131": [1.98, 2.0, 2.0, 2.16]}, "ligands'_bonds_to_metal_atoms_Å": ["CF₃COO: O144–Zn133 1.94, O150–Zn131 1.94"], "rise_from_its_starting_place_Å": 1.41, "bader_charges_e": {"Zn131": 1.47, "O144": -1.23, "O150": -1.22, "sum over the ligands": -0.7}, "gap_eV": {"r²SCAN+rVV10": 1.83, "HSE06-D3(BJ)": 3.13}, "dipole_e_Å": 0.26}, {"state": "the surface with 2 CF₃COO on its Zn atom and 2 F fewer", "formula": "Zn₆₄C₄O₅₂F₃₆", "other_starts_relaxed_by_dft_lie_higher_by_eV": [0.25, 0.31, 0.73, 0.74, 0.77, 0.77], "bonded_neighbours_Å": {"Zn131": "F141 1.90, O149 1.94, O125 1.97, O156 1.99"}, "bonds_that_tie_it_to_the_surface_Å": {"Zn131": [1.9, 1.97]}, "ligands'_bonds_to_metal_atoms_Å": ["CF₃COO: O143–Zn130 2.14, O143–Zn133 2.15, O149–Zn131 1.94", "CF₃COO: O150–Zn133 1.97, O156–Zn131 1.99"], "rise_from_its_starting_place_Å": 1.55, "bader_charges_e": {"Zn131": 1.42, "O143": -1.27, "O149": -1.21, "O150": -1.24, "O156": -1.23, "sum over the ligands": -1.45}, "gap_eV": {"r²SCAN+rVV10": 1.84, "HSE06-D3(BJ)": 3.13}, "band_edges_from_the_vacuum_eV": {"r²SCAN+rVV10": {"highest_filled": -7.31, "lowest_empty": -5.48}, "HSE06-D3(BJ)": {"highest_filled": -8.22, "lowest_empty": -5.1}}, "dipole_e_Å": 0.45, "positions_Å": "O125 3.71 7.21 17.15; Zn130 3.57 11.11 17.35; Zn131 4.02 6.68 19.03; Zn133 2.15 8.44 17.38; F141 5.19 5.20 18.84; O143 3.12 9.66 18.86; C144 3.70 9.33 19.94; C145 3.84 10.40 21.05; F146 2.97 11.39 20.89; F147 5.08 10.89 21.04; F148 3.62 9.84 22.24; O149 4.16 8.21 20.21; O150 0.90 7.45 18.55; C151 1.15 6.36 19.11; C152 -0.08 5.46 19.41; F153 0.00 4.34 18.64; F154 -1.23 6.06 19.11; F155 -0.11 5.08 20.68; O156 2.24 5.88 19.47"}, {"state": "CF₃COOH", "formula": "C₂HO₂F₃", "bonded_neighbours_Å": {"H1": "O2 0.97"}, "bader_charges_e": {"H1": 0.61, "O8": -1.18}}, {"state": "HF", "formula": "HF", "bonded_neighbours_Å": {"H1": "F2 0.92"}, "bader_charges_e": {"H1": 0.72, "F2": -0.72}}, {"state": "the surface without its Zn atom and 2 F", "formula": "Zn₆₃O₄₈F₃₀", "other_starts_relaxed_by_dft_lie_higher_by_eV": [0.12, 0.54, 0.57], "bonded_neighbours_Å": {"F141": "Zn113 2.04, Zn101 2.05, Zn132 2.16", "F122": "Zn110 1.92, Zn115 1.98", "Zn113": "O126 1.84, O97 1.94, F124 1.99, F141 2.04", "Zn112": "O127 1.84, O95 1.94, F124 1.99, F106 2.04", "Zn101": "O99 1.93, O79 1.94, O76 1.96, F141 2.05", "Zn135": "O128 1.86, O120 1.96, F139 1.93, F106 2.23", "Zn91": "O78 1.94, O96 1.94, O76 1.95, F106 2.04", "O117": "Zn90 1.93, Zn109 1.94, Zn132 1.97, Zn130 2.05"}, "gap_eV": {"r²SCAN+rVV10": 1.8, "HSE06-D3(BJ)": 3.09}, "dipole_e_Å": 0.03, "positions_Å": "Zn91 -0.54 4.08 14.19; Zn101 1.22 6.85 14.25; Zn112 -2.98 5.39 16.13; Zn113 -1.09 8.41 16.19; O117 2.30 10.07 16.04; F122 2.46 4.15 17.10; Zn135 -1.55 2.36 17.23; F141 0.70 7.43 16.14"}, {"state": "Zn(CF₃COO)₂", "formula": "ZnC₄O₄F₆", "bonded_neighbours_Å": {"Zn1": "O2 2.02, O15 2.02, O8 2.02, O9 2.02, C3 2.31, C10 2.31"}, "bader_charges_e": {"Zn1": 1.35, "O2": -1.2, "O8": -1.19, "O9": -1.2, "O15": -1.2}, "homo_lumo_gap_eV": {"r²SCAN+rVV10": 5.85, "HSE06-D3(BJ)": 7.31}, "positions_Å": "Zn1 9.46 7.75 10.47; O2 9.28 8.34 12.39; C3 8.22 7.65 12.41; C4 7.42 7.60 13.72; F5 8.15 6.97 14.65; F6 6.27 6.95 13.57; F7 7.16 8.83 14.15; O8 7.81 7.02 11.40; O9 9.77 8.71 8.71; C10 10.67 7.85 8.51; C11 11.45 7.87 7.18; F12 10.91 6.96 6.35; F13 11.39 9.06 6.60; F14 12.73 7.55 7.38; O15 10.93 6.95 9.35"}, {"state": "ZnF₂", "formula": "ZnF₂", "bonded_neighbours_Å": {"Zn1": "F3 1.71, F2 1.71"}, "bader_charges_e": {"Zn1": 1.36, "F3": -0.68}}]}, "run_times": ["r²SCAN+rVV10 relaxation in our DFT code, with the learned potential PET-MAD choosing the steps, 20 runs (141 to 156 atoms): 41 to 364 s each on 16 vCPUs (AMD EPYC, Intel Xeon, Intel Xeon 6975P-C).", "r²SCAN+rVV10 single point in our DFT code, with a search for lower electronic states, 20 runs (141 to 156 atoms): 67 to 314 s each on 16 vCPUs (AMD EPYC, AMD EPYC 9755, Intel Xeon, Intel Xeon 6975P-C).", "search for low forms with the learned potential PET-MAD and D3(BJ), 8 runs (141 to 156 atoms): 1,635 to 4,819 s each on 16 vCPUs (AMD EPYC).", "search for low forms with the learned potential PET-MAD and D3(BJ) (144 atoms): 1,918 s on 32 vCPUs (AMD EPYC).", "rev-vdW-DF2 single point in our DFT code, with a search for lower electronic states, 5 runs (141 to 156 atoms): 48 to 144 s each on 16 vCPUs (AMD EPYC, AMD EPYC 9755, Intel Xeon, Intel Xeon 6975P-C).", "RPBE single point in our DFT code, with a search for lower electronic states, 5 runs (141 to 156 atoms): 33 to 107 s each on 16 vCPUs (AMD EPYC, AMD EPYC 9755, AMD EPYC 9R45).", "HSE06-D3(BJ) single point in our DFT code, with a search for lower electronic states (144 atoms): 15 s on one H200.", "ωB97M-V single point in our DFT code, with a search for lower electronic states (144 atoms): 29 s on one H200.", "HSE06-D3(BJ) single point in our DFT code, with a search for lower electronic states, 2 runs (150 to 156 atoms): 18 s each on one H100.", "ωB97M-V single point in our DFT code, with a search for lower electronic states, 2 runs (150 to 156 atoms): 34 to 43 s each on one H100.", "search for a molecule's low forms with the learned potential OrbMol-v2, 4 runs (2 to 15 atoms): 10 to 22 s each on 8 vCPUs (AMD EPYC, Intel Xeon).", "r²SCAN+rVV10 relaxation of a molecule in our DFT code, with the learned potential OrbMol-v2 choosing the steps, 4 runs (2 to 15 atoms): 12 to 34 s each on 16 vCPUs (AMD EPYC).", "r²SCAN+rVV10 single point of a molecule in our DFT code, with a search for lower electronic states, 3 runs (2 to 8 atoms): 30 to 38 s each on 8 vCPUs (AMD EPYC).", "rev-vdW-DF2 single point of a molecule in our DFT code, with a search for lower electronic states, 3 runs (2 to 8 atoms): 16 to 27 s each on 8 vCPUs (AMD EPYC).", "RPBE single point of a molecule in our DFT code, with a search for lower electronic states, 3 runs (2 to 8 atoms): 9 to 14 s each on 8 vCPUs (AMD EPYC).", "HSE06-D3(BJ) single point of a molecule in our DFT code, with a search for lower electronic states, 2 runs (8 to 15 atoms): 14 to 15 s each on one H200.", "ωB97M-V single point of a molecule in our DFT code, with a search for lower electronic states, 2 runs (8 to 15 atoms): 19 s each on one H200.", "HSE06-D3(BJ) single point of a molecule in our DFT code, with a search for lower electronic states, 2 runs (2 to 3 atoms): 19 to 22 s each on 8 vCPUs (AMD EPYC).", "ωB97M-V single point of a molecule in our DFT code, with a search for lower electronic states, 2 runs (2 to 3 atoms): 60 to 66 s each on 8 vCPUs (AMD EPYC).", "HSE06-D3(BJ) single point in our DFT code, with a search for lower electronic states, 2 runs (141 atoms): 345 to 509 s each on 16 vCPUs (AMD EPYC, Intel Xeon).", "ωB97M-V single point in our DFT code, with a search for lower electronic states, 2 runs (141 atoms): 937 to 1,202 s each on 16 vCPUs (AMD EPYC).", "r²SCAN+rVV10 single point of a molecule in our DFT code, with a search for lower electronic states (15 atoms): 42 s on 16 vCPUs (AMD EPYC).", "rev-vdW-DF2 single point of a molecule in our DFT code, with a search for lower electronic states (15 atoms): 24 s on 16 vCPUs (AMD EPYC).", "RPBE single point of a molecule in our DFT code, with a search for lower electronic states (15 atoms): 23 s on 16 vCPUs (AMD EPYC)."]}